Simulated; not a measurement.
{"formula": "Sc2Fe2C3", "space_group": "C2/m", "property": "magnetic moments under pressure", "method": {"name": "r²SCAN, from cells of slightly less and more volume with the shape and atoms relaxed, at 0 K", "program": "dft", "known_error": "In our tests of r²SCAN on three strongly magnetic metals, the net moment's fall with pressure was within 12% of the measured one in two of them, but three times too small in YFe₂, and in 29 crystals whose d ln m/d ln V was 1 or more, another meta-GGA found no magnetic order in half, and typically differed by a factor of two in the rest."}, "notes": ["The remaining notes are on the crystal's structure and ground state.", "r²SCAN puts the magnetic metals Cr, Fe and Co too low in energy beside many of their compounds, so one that has been made can seem unstable, most of all where that element is among its competing phases.", "r²SCAN can give a metal moments that are too large, or that the real one lacks, and can choose the wrong order."], "caution": "The crystal's structure or ground state is in some doubt; see the notes after the results.", "values": {"log_moment_slope_with_log_volume": 3.18, "hydrostatic_bulk_modulus_GPa": 149}, "structure": {"cell": {"a": 10.523, "b": 3.159, "c": 5.329, "beta": 114.92}, "sites": [["Sc", "4i", 0.3924, 0, 0.1623], ["Fe", "4i", 0.1646, 0, 0.3257], ["C", "2a", 0, 0, 0], ["C", "4i", 0.2347, 0, 0.7177]], "relaxed_in": "r²SCAN", "starting_structure": "a calculated one, made by putting other elements into a structure from the Materials Project or the Crystallography Open Database and relaxing it with the learned potential PET-OMat"}, "ground_state": {"method": "r²SCAN", "program": "dft", "energy_above_hull_meV_per_atom": 86, "magnetic_order": "antiferromagnetic"}, "notes_on_the_results": {"notes": ["With 2% less and more volume (steps of 0.02 in ln V), and the shape and atoms relaxed, in the same magnetic order, the pressure changes by +3.12 and −2.83 GPa, which is a bulk modulus of 149 GPa. Each 1% of volume changes a by 0.31%, b by 0.36% and c by 0.35%, and the angles too.", "The integral of the spin density's size, which is 0.56 μB per atom, changes by −6.38% when squeezed and by +6.35% when stretched, so d ln m/d ln V is 3.18.", "The remaining notes are on the crystal's structure and ground state.", "In its magnetic order, a distortion shifts atoms by up to 0.01 Å, which is averaged out in the structure that is given."]}, "run_times": {"this_property": ["r²SCAN relaxation in a fixed cell, 7 runs (28 atoms, 280 k-points, spin-polarised): from 57 s (2 steps) to 1.9 min (4 steps) on 16 vCPUs (AMD EPYC), summing to 11 min."]}}